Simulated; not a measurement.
{"formula": "NaU2O2Br6", "space_group": "Immm", "property": "effective masses", "method": {"name": "r²SCAN+rVV10 without spin–orbit coupling or phonons, as the bare bands' conductivity masses, averaged over each edge's carriers at 300 K", "program": "The DFT code and BoltzTraP2 26.3.1"}, "notes": ["The layers lie in the ab plane.", "A carrier's mass is the harmonic mean over directions.", "The distance to the next band is the least at one k-point, among the states within 0.1 eV of the edge.", "The masses are averaged over magnetic domains.", "The moments are held in their order, which a real crystal may have lost at 300 K. Another order, even of nearly the same energy, can halve or double a heavy mass.", "Values are capped at 50 mₑ. A heavier mass is only rough, and the interpolation's noise can make it far too light.", "In reality an actinide's 5f bands are much changed by spin–orbit coupling and by correlation, which are left out, so the figures for any edge that is made of them are only a rough guide.", "The remaining notes are on the crystal's structure and ground state.", "A partly filled 5f shell has several states in r²SCAN, and a calculation can end in one that is up to 0.1 eV per atom above the lowest, with another gap and another ranking of the magnetic orders.", "The ground state's moments on uranium are the spins alone, without the orbital moments that spin–orbit coupling brings. The real moments on uranium, and their order, may be quite different, or they may vanish.", "r²SCAN puts the filled 5f levels of uranium too high and the empty ones too low, so the real gap may be much wider than r²SCAN's, as it was by 1.5 to 2 eV in our tests of three dioxides.", "r²SCAN+rVV10 can choose the wrong magnetic order, or give one to a crystal that really has none."], "caution": "Some of these results are doubtful; see the notes after them.", "values": {"electron_mass_mₑ": 39, "electron_masses_by_direction_mₑ": {"along c": 26, "along b": 30, "along a": "over 50"}, "electron_mass_within_layers_mₑ": "over 50", "electron_density_of_states_mass_mₑ": 12, "effective_density_of_conduction_states_at_300_K_per_cm3": 1.1e+21, "distance_to_the_next_conduction_band_of_its_spin_eV": 0.52, "hole_mass_mₑ": "over 50", "hole_masses_by_direction_mₑ": {"along b": "over 50", "along c": "over 50", "along a": "over 50"}, "hole_mass_within_layers_mₑ": "over 50", "hole_density_of_states_mass_mₑ": 16, "effective_density_of_valence_states_at_300_K_per_cm3": 1.7e+21, "distance_to_the_next_valence_band_of_its_spin_eV": 0.53}, "structure": {"cell": {"a": 4.107, "b": 11.948, "c": 12.91}, "sites": [["Na", "2a", 0, 0, 0], ["U", "4h", 0, 0.1812, 0.5], ["O", "4g", 0, 0.3218, 0], ["Br", "4i", 0, 0, 0.3546], ["Br", "8l", 0, 0.3485, 0.3546]], "relaxed_in": "r²SCAN+rVV10", "starting_structure": "a calculated one, made by putting other elements into a structure from the Materials Project or the Crystallography Open Database and relaxing it with the learned potential PET-OMat"}, "ground_state": {"method": "r²SCAN+rVV10", "program": "dft", "energy_above_hull_meV_per_atom": 23, "magnetic_order": "antiferromagnetic"}, "notes_on_the_results": {"notes": ["Electrons: 26.3 mₑ along c, 29.8 along b and 170 along a, with a harmonic mean of 38.6. Within the layers the mass runs from 29.8 mₑ along b to 170 along a, with a harmonic mean of 50, or 37.3 with the heavier counted as 50. Their density-of-states mass, with all bands and valleys, is 12.3 mₑ. At the edge's own wavevector, the next band of its spin lies 0.53 eV higher. Among the states within 0.1 eV of the edge, that vertical distance falls to about 0.52 eV.", "Holes: 78 mₑ along b, 90 along c and 430 along a, with a harmonic mean of 110. Within the layers the mass runs from 78 mₑ along b to 430 along a, with a harmonic mean of 130. Their density-of-states mass, with all bands and valleys, is 16.4 mₑ. At the edge's own wavevector, the next band of its spin lies 0.56 eV lower. Among the states within 0.1 eV of the edge, that vertical distance falls to about 0.53 eV.", "The gap of these bands, 0.48 eV, is well under HSE06's, 1.41, so their edges may be other states than the real ones, or have other shapes.", "The magnetic cell is twice as large as the crystal's primitive cell. That folds the bands, so the next band can be the same one, brought from another wavevector."], "on_the_method": {"known_error": "We have no test on magnets or on bands as narrow as its electrons' and holes', whose masses depend strongly on the functional, and whose real carriers often hop as small polarons."}}, "run_times": {"this_property": ["r²SCAN+rVV10 single point with band energies, 4 runs (22 atoms, 90 k-points, spin-polarised): from 22 s (bands at 28 k-points) to 4.4 min (bands at 320 k-points) on 16 vCPUs, summing to 6.5 min.", "BoltzTraP2, band interpolation and Boltzmann transport (22 atoms, 4 bands, 33 irreducible k-points): 3 s on 4 vCPUs (AMD EPYC).", "Together these used 1.7 vCPU-hours."]}}